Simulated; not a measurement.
{"formula": "Sc5TaN6", "space_group": "C2/m", "property": "Bader charges", "method": {"name": "r²SCAN, with Bader's analysis of the density", "program": "our DFT code", "known_error": "In our tests on over 100 crystals, our DFT code's and VASP's mean charges of an element differed by 0.01 e in the median, and by about 0.3 e at most, in perchlorates, where our DFT code's match a calculation with all the electrons."}, "notes": ["A Bader charge is not an oxidation state: in a salt it's usually smaller, and in an alloy it also counts how the atoms share the space.", "Our own script averages the atoms' charges, and gives any maximum of the density on a bond between two like atoms of a non-metal or metalloid to those atoms.", "Electrons between the atoms, as in an electride, count as an atom's unless the density has a maximum there.", "The values leave out spin–orbit coupling."], "values": {"mean_charges_e": {"Sc": 1.81, "Ta": 2.34, "N": -1.9}, "mean_basin_volumes_Å3": {"Sc": 8.7, "Ta": 10.6, "N": 13.2}}, "structure": {"cell": {"a": 5.466, "b": 9.466, "c": 5.465, "beta": 109.47}, "sites": [["Sc", "2a", 0, 0, 0], ["Sc", "4g", 0, 0.3321, 0], ["Sc", "4h", 0, 0.1665, 0.5], ["Ta", "2d", 0, 0.5, 0.5], ["N", "4i", 0.2584, 0, 0.744], ["N", "8j", 0.2429, 0.3384, 0.7435]], "relaxed_in": "r²SCAN", "starting_structure": "a calculated one from the Alexandria database"}, "ground_state": {"method": "r²SCAN", "program": "our DFT code", "energy_above_hull_meV_per_atom": 8, "magnetic_order": "none"}, "run_times": {"this_property": ["Our DFT code, r²SCAN single point with Bader charges (12 atoms, 9×9×9 k-mesh): 16 s on 16 vCPUs (AMD EPYC)."]}}